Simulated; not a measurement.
{"formula": "Ba4TiSb4", "space_group": "P4_2/nmc", "property": "large polarons", "method": {"name": "r²SCAN+rVV10, by Fröhlich's model and Feynman's solution of it, from the band masses, the Born charges and the vibrations at Γ, with the response to a field in r²SCAN", "program": "dft", "known_error": "In our tests on six simple semiconductors and halides, the electrons' coupling lay within 20% of the value that follows from measurements in five (listed by Devreese, arXiv:cond-mat/0004497) and was half of it in CuCl (whose measured phonon we took from memory), and holes, edges of d or f bands and compounds of Pb, Bi or Po weren't tested."}, "notes": ["Spin–orbit coupling is left out. Where an edge is made of the levels of Sb, other than s levels, it can change that carrier's mass severalfold, and the other values change with the mass.", "Masses are in electron masses, at the polar phonons' energy from each band edge, and α is the Fröhlich coupling. The model leaves out short-range forces, which can trap a carrier whatever its α.", "Here k is in the reciprocal vectors of the cell that is given.", "The remaining notes are on the crystal's structure and ground state.", "Without spin–orbit coupling, a narrow gap in r²SCAN+rVV10 of a compound of Sb, Te, Hg or Tl can be too wide as well as too narrow.", "With spin–orbit coupling a gap in r²SCAN+rVV10 is usually too narrow, so it needn't be nearer the real one than the gap without."], "caution": "Some of these results are doubtful; see the notes after them.", "values": {"electron_frohlich_coupling": 1.15, "electron_polaron_binding_meV": 19, "electron_polaron_mass_m_e": 0.75, "hole_frohlich_coupling": 1.19, "hole_polaron_binding_meV": 20, "hole_polaron_mass_m_e": 0.88, "mean_longitudinal_polar_phonon_meV": 16}, "structure": {"origin_choice": 2, "cell": {"a": 9.975, "c": 7.267}, "sites": [["Ba", "8g", 0.25, 0.0228, 0.5653], ["Ti", "2a", 0.75, 0.25, 0.75], ["Sb", "8g", 0.25, 0.5249, 0.0484]], "relaxed_in": "r²SCAN+rVV10", "starting_structure": "a calculated one from the Alexandria database"}, "ground_state": {"method": "r²SCAN+rVV10", "program": "dft", "energy_above_hull_meV_per_atom": 17, "magnetic_order": "none"}, "notes_on_the_results": {"notes": ["ε∞ is 9.09 and ε₀ is 16.8, and 1/ε∞ − 1/ε₀, as a mean over directions, is 0.0505. The longitudinal polar modes that screen most lie between 15 and 33 meV.", "Electrons, at a point near k = (0, 0, 0.12): the conductivity mass is 0.61, and α uses ⟨√m⟩² = 0.61. Summed over the polar modes, α is 1.15, and with a mean phonon of 16 meV the length √(ħ/2mω) is 19.5 Å. The polaron is bound by 19.2 meV, and its mass is 0.75. Another valley at a point near k = (0.47, 0, 0.5), 0.10 eV further from the gap, is left out.", "Holes, at Γ: the conductivity mass is 0.70, and α uses ⟨√m⟩² = 0.65, over 2 bands. Summed over the polar modes, α is 1.19, and with a mean phonon of 16 meV the length √(ħ/2mω) is 18.8 Å. The polaron is bound by 19.9 meV, and its mass is 0.88. By direction and band, the masses run from about 0.28 to 1.1 or more, so one mass stands for them only roughly.", "With so narrow a calculated gap, ε∞ and a light band's mass can be far off, and the polarons' values with them.", "The remaining notes are on the crystal's structure and ground state.", "Another structure of this formula, one built by analogy with a form of Ba₄TiAs₄, in space group P-43n, lies 17 meV per atom below the crystal."]}, "run_times": {"this_property": ["r²SCAN+rVV10 finite-difference Γ-point phonons with their ground state (18 atoms, 54 k-points): 3.6 min on 16 vCPUs (Intel Xeon).", "r²SCAN DFPT permittivity and Born charges with their ground state (18 atoms, 54 k-points, further k-points of its own for the field's response): 1.9 min on 16 vCPUs (Intel Xeon).", "r²SCAN+rVV10 single point with band energies, 6 runs (18 atoms, 54 k-points): from 6 s (bands at 3 k-points) to 43 s (bands at 49 k-points) on 16 vCPUs, summing to 1.9 min.", "Together these used 2.0 vCPU-hours."]}}